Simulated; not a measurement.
{"formula": "Na2CaAsF", "space_group": "P4/mmm", "property": "effective masses", "method": {"name": "r²SCAN without spin–orbit coupling or phonons, as the bare bands' conductivity masses, averaged over each edge's carriers at 300 K", "program": "The DFT code and BoltzTraP2 26.3.1", "known_error": "In our tests against HSE06 with spin–orbit coupling, r²SCAN's mean masses were 8% off for the electrons of 12 semiconductors and 13% off for the holes of nine, which were mostly too light."}, "notes": ["A carrier's mass is the harmonic mean over directions.", "The distance to the next band is the least at one k-point, among the states within 0.1 eV of the edge.", "Spin–orbit coupling splits a degenerate valence top, and can make the holes' density-of-states mass lighter.", "The remaining notes are on the crystal's structure and ground state.", "The gap in r²SCAN is typically 20 to 30% too narrow, by our tests."], "caution": "Some of these results are doubtful; see the notes after them.", "values": {"electron_mass_mₑ": 0.32, "electron_masses_by_direction_mₑ": {"in the ab plane": 0.28, "along c": 0.42}, "electron_density_of_states_mass_mₑ": 0.46, "effective_density_of_conduction_states_at_300_K_per_cm3": 7.9e+18, "conduction_bottom_at": "Γ", "distance_to_the_next_conduction_band_eV": 0.0, "hole_mass_mₑ": 0.47, "hole_masses_by_direction_mₑ": {"in the ab plane": 0.32, "along c": 8.0}, "hole_density_of_states_mass_mₑ": 2.3, "effective_density_of_valence_states_at_300_K_per_cm3": 8.7e+19, "valence_top_at": "Z", "distance_to_the_next_valence_band_eV": 0.0}, "structure": {"cell": {"a": 4.431, "c": 4.827}, "sites": [["Na", "2e", 0, 0.5, 0.5], ["Ca", "1a", 0, 0, 0], ["As", "1c", 0.5, 0.5, 0], ["F", "1b", 0, 0, 0.5]], "relaxed_in": "r²SCAN", "starting_structure": "a calculated one from the Alexandria database"}, "ground_state": {"method": "r²SCAN", "program": "dft", "energy_above_hull_meV_per_atom": 41, "magnetic_order": "none"}, "notes_on_the_results": {"notes": ["Two bands meet at the valence top, to within 5 meV.", "HSE06 puts the valence top at M, so the holes' masses may differ from these."]}, "run_times": {"this_property": ["r²SCAN single point with band energies, 7 runs (5 atoms, 5×5×5 k-mesh): from 7 s (bands at 70 k-points) to 19 s (bands at 320 k-points) on 4 vCPUs (Intel Xeon), summing to 82 s.", "BoltzTraP2, band interpolation and Boltzmann transport (5 atoms, 4 bands, 717 irreducible k-points): 34 s on 4 vCPUs (Intel Xeon).", "Together these used 7.7 vCPU-minutes."]}}